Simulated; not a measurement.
{"series": "Ni in place of Ti at the grain boundaries of TiSi2 (C54)", "what_changes": "the boundary", "about": "These values are gathered from the members' own records, and the series may have further members that aren't given here. A pair of members is compared in the methods that have both. The methods disagree on it if two put it in opposite orders, each by more than any stated margin, and it's otherwise too close to tell if one is within that margin. Signs are counted likewise. A percentage is null where the mean size is within the margin. Agreement between methods doesn't show that they're right.", "quantities": [{"quantity": "segregation energy, in eV: the guest's lowest form at the boundary less its lowest in the bulk, so negative where it's bound", "methods_and_checks": ["r²SCAN relaxations, from a learned potential's search, with the other methods as single points on those structures, scaled to their own lattices. They're at 0 K, with one guest in a small periodic cell. A guest is kept to its named sort of site, in the bulk too, though it may prefer another. In our tests on 6 cases in conducting compounds, twice the area moved the lowest segregation energy by 0.03 eV on average (3% of the mean size, and at most 0.05 eV), and the change in the work of separation by 0.02 eV on average (2% of the mean size, and at most 0.03 eV). Harder searches on other potentials found a form over 0.05 eV lower, in the bulk or at the boundary, in 1 of 20 random cases, and on the faces in 1 of 20. The wider cells were of NiAl, RuAl and TiN, the searches were in those, ZrN and TaN, and neither had a silicide or an antisite. Too few measurements could be compared to pass or fail our segregation energies in conducting compounds. Against the only one, a loosely measured free energy in NiAl, r²SCAN bound the guest too strongly, by 438% of the measured size."], "members": [{"member": "(011) twin boundary", "r²SCAN": -0.1, "PBEsol": -0.03, "RPBE": -0.07}, {"member": "(131) twin boundary", "r²SCAN": -0.79, "PBEsol": -0.75, "RPBE": -0.72}, {"member": "(113) twin boundary", "r²SCAN": -1.89, "PBEsol": -1.8, "RPBE": -1.66}], "agreement": {"margin": 0.05, "all methods": {"on_each_member's_sign": {"agree": 2, "disagree": 0, "too_close_to_tell": 1}, "on_each_pair's_order": {"agree": 3, "disagree": 0}}, "PBEsol against r²SCAN": {"on_each_member's_sign": {"agree": 2, "disagree": 0, "too_close_to_tell": 1}, "on_each_pair's_order": {"agree": 3, "disagree": 0}, "mean_difference": 0.0667, "mean_absolute_difference_as_percent_of_the_mean_size": 7.2, "mean_absolute_difference_in_changes_between_members_as_percent_of_their_mean_size": 2.8}, "RPBE against r²SCAN": {"on_each_member's_sign": {"agree": 3, "disagree": 0}, "on_each_pair's_order": {"agree": 3, "disagree": 0}, "mean_difference": 0.11, "mean_absolute_difference_as_percent_of_the_mean_size": 11.9, "mean_absolute_difference_in_changes_between_members_as_percent_of_their_mean_size": 11.2}}}, {"quantity": "change in the ideal work of separation, in eV for each guest, when the boundary is parted into two free faces, with the guest in its lowest form on or just under either face", "methods_and_checks": ["r²SCAN relaxations, from a learned potential's search, with the other methods as single points on those structures, scaled to their own lattices. They're at 0 K, with one guest in a small periodic cell. A guest is kept to its named sort of site, in the bulk too, though it may prefer another. In our tests on 6 cases in conducting compounds, twice the area moved the lowest segregation energy by 0.03 eV on average (3% of the mean size, and at most 0.05 eV), and the change in the work of separation by 0.02 eV on average (2% of the mean size, and at most 0.03 eV). Harder searches on other potentials found a form over 0.05 eV lower, in the bulk or at the boundary, in 1 of 20 random cases, and on the faces in 1 of 20. The wider cells were of NiAl, RuAl and TiN, the searches were in those, ZrN and TaN, and neither had a silicide or an antisite. Too few measurements could be compared to pass or fail our changes to cohesion in conducting compounds. r²SCAN had the right sign for 0 of 2 guests that mechanical tests find to strengthen NiAl's boundaries, or for 2 of 2 with the guest left where the cut finds it. No other compound was checked."], "members": [{"member": "(011) twin boundary", "r²SCAN": -1.65, "PBEsol": -1.64, "RPBE": -1.48}, {"member": "(131) twin boundary", "r²SCAN": -1.34, "PBEsol": -1.29, "RPBE": -1.22}, {"member": "(113) twin boundary", "note": "So its faces are metastable, and the value of a guest that disturbs them is unsure by up to about 0.5 eV. ", "r²SCAN": -0.49, "PBEsol": -0.51, "RPBE": -0.54}], "agreement": {"margin": 0.05, "all methods": {"on_each_member's_sign": {"agree": 3, "disagree": 0}, "on_each_pair's_order": {"agree": 3, "disagree": 0}}, "PBEsol against r²SCAN": {"on_each_member's_sign": {"agree": 3, "disagree": 0}, "on_each_pair's_order": {"agree": 3, "disagree": 0}, "mean_difference": 0.0133, "mean_absolute_difference_as_percent_of_the_mean_size": 2.3, "mean_absolute_difference_in_changes_between_members_as_percent_of_their_mean_size": 6.0}, "RPBE against r²SCAN": {"on_each_member's_sign": {"agree": 3, "disagree": 0}, "on_each_pair's_order": {"agree": 3, "disagree": 0}, "mean_difference": 0.08, "mean_absolute_difference_as_percent_of_the_mean_size": 9.8, "mean_absolute_difference_in_changes_between_members_as_percent_of_their_mean_size": 19.0}}}]}